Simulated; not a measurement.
{"formula": "AgGaSe2", "space_group": "I-42d", "property": "point defect", "of": {"defect": "Ga on Ag's site"}, "method": {"name": "HSE06 supercell at one k-point, with the atoms held where r²SCAN+rVV10 left them after a search in PBEsol, and corrected for its size", "program": "VASP 6.6.1, with our DFT code for the band gap and the permittivities, and pydefect 0.10.1 for the correction"}, "notes": ["Charges from +2 to 0 were calculated, in a supercell of 48 atoms whose images lie 10.9 Å apart. There, at one mean-value k-point, away from Γ, VASP relaxed twelve defect structures with PBEsol, and then, with r²SCAN+rVV10, the best at each charge that the defect held. A relaxation stops, often at its first step in the second functional, once it is predicted to gain under 4 meV more in the first or 8 meV in the second, and that gain is counted. One that runs out of steps may have up to 50 meV left. The size correction (after Kumagai and Oba) uses a static permittivity of 10.4.", "Only the nearest neighbours are listed, so longer bonds may be left out.", "The remaining notes are on the crystal's structure and ground state.", "r²SCAN+rVV10 puts Cu's and Ag's filled d levels too high, so such a compound's gap is typically 0.6 to 1.1 eV too narrow, and can close."], "caution": "Some of these results are doubtful; see the notes after them.", "structure": {"cell": {"a": 5.989, "c": 10.916}, "sites": [["Ag", "4a", 0, 0, 0], ["Ga", "4b", 0, 0, 0.5], ["Se", "8d", 0.2813, 0.25, 0.125]], "relaxed_in": "r²SCAN+rVV10", "starting_structure": "a calculated one from the Open Quantum Materials Database"}, "values": {"host_band_gap_eV": 1.44, "stable_charges": [2, 1, 0], "further_charges_may_be_stable": true, "transition_levels": [{"charges": "+2/+1", "above_valence_band_eV": 1.09, "below_conduction_band_eV": 0.35}, {"charges": "+1/0", "above_valence_band_eV": 1.1, "below_conduction_band_eV": 0.34}]}, "ground_state": {"method": "r²SCAN+rVV10", "program": "our DFT code", "energy_above_hull_meV_per_atom": 0, "magnetic_order": "none"}, "notes_on_the_results": {"notes": ["VASP then ran HSE06 on three of the defect's structures and on the perfect cell, with the atoms held. Those are the states that were stable in r²SCAN or might become so, and the hybrid hasn't tested any other charge. The valence-band top is the perfect cell's highest level, moved by r²SCAN's step from its k-point to the true top, and the gap of 1.4 eV is HSE06's by our DFT code.", "As the Fermi level rises through the gap, the defect's charge goes from +2 to +1, then 0. (+2/+1) lies 1.09 eV above the valence-band top and 0.35 eV below the conduction-band bottom. (+1/0) lies 1.10 eV above the valence-band top and 0.34 eV below the conduction-band bottom. No negative state was found to be stable in the gap.", "Counting from the valence-band top, the study from r²SCAN+rVV10's energies, in the same gap, has (+2/+1) at 0.96 eV; (+1/0) at 0.99 eV.", "At a charge of +2, it has 4 Se at 2.47 Å, where Ag had 4 Se at 2.63 Å. At a charge of +1, with one unpaired electron and 36% of the atoms' spin on one Ga, it has 4 Se at 2.61 Å, where Ag had 4 Se at 2.63 Å. At a charge of 0, it has 3 Se at 2.65 to 2.74 Å, 1 Ag at 2.75 Å and 1 Ga at 3.03 Å, where Ag had 4 Se at 2.63 Å (of which 1 Se is now 3.85 Å away), and lies 1.5 Å off the site.", "No run was made at a negative charge, since the search stops where PBEsol shows no level of the defect's own for more electrons, so such a state isn't ruled out.", "The charge +1 is stable by only 0.01 eV, which is within this method's error, so it may not be stable at all.", "The remaining notes are on the crystal's structure and ground state.", "The crystal's relaxation began in space group Cc with 8 atoms in the primitive cell, and ended within 0.03 Å of the higher symmetry of space group I-42d.", "An estimate puts this formula's other structure higher. It rests on a stored DFT result in our DFT code's r²SCAN+rVV10."], "on_the_method": {"known_error": "This sort of defect wasn't checked systematically, but donors' levels deeper than 0.1 eV were 0.3 eV from measured ones on average, and anion vacancies' 0.5 eV."}}, "run_times": {"this_property": ["Our DFT code, r²SCAN single point, 2 runs (8 atoms): 10 s (60 k-points) and 26 s (200 k-points) on 4 vCPUs (AMD EPYC).", "Our DFT code, r²SCAN single point with band energies (8 atoms, 120 k-points, bands at 172 k-points): 15 s on 16 vCPUs (AMD EPYC).", "Our DFT code, r²SCAN single point with band energies, 2 runs (8 atoms): 17 s (5×5×5 k-mesh, bands at 4 k-points) and 19 s (120 k-points, bands at 5 k-points) on 4 vCPUs (AMD EPYC).", "Our DFT code, HSE06 single point with band energies (8 atoms, 75 k-points, bands at 3 k-points): 1.8 min on 16 vCPUs (AMD EPYC).", "Our DFT code, r²SCAN DFPT Γ-point phonons, permittivity and Born charges with their ground state (8 atoms, 120 k-points, further k-points of its own for the field's response): 1.8 min on 16 vCPUs (AMD EPYC).", "pydefect, finite-size charge corrections, 14 runs: 2 to 4 s each on 4 vCPUs, summing to 32 s.", "Its runs, timed or not, include those on the perfect crystal, and the semilocal search for the defect's structures."]}}